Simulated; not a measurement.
{"formula": "BaLaAgSe2S", "space_group": "Cmcm", "property": "point defect", "of": {"defect": "Se vacancy"}, "method": {"name": "DD-RSH-CAM supercell at one k-point, with the atoms held where r²SCAN+rVV10 left them after a search in PBEsol, and corrected for its size", "program": "VASP 6.6.1, with our DFT code for the band gap and the permittivities, and pydefect 0.10.1 for the correction", "known_error": "Seven anion vacancies' levels were 0.2 eV from measured ones on average."}, "notes": ["Charges from +2 to 0 were calculated, in a supercell of 48 atoms whose images lie 9.6 Å apart. There, at one mean-value k-point, away from Γ, VASP relaxed six defect structures with PBEsol, and then, with r²SCAN+rVV10, the best at each charge that the defect held. A relaxation stops, often at its first step in the second functional, once it is predicted to gain under 4 meV more in the first or 8 meV in the second, and that gain is counted. One that runs out of steps may have up to 50 meV left. The size correction (after Kumagai and Oba) uses a static permittivity of 12.4 to 15.5 by axis.", "The remaining notes are on the crystal's structure and ground state.", "r²SCAN+rVV10 puts Cu's and Ag's filled d levels too high, so such a compound's gap is typically 0.6 to 1.1 eV too narrow, and can close."], "caution": "Some of these results are doubtful; see the notes after them.", "structure": {"cell": {"a": 4.343, "b": 14.02, "c": 10.804}, "sites": [["Ag", "4c", 0, 0.4732, 0.25], ["Ba", "4c", 0, 0.7399, 0.25], ["La", "4a", 0, 0, 0], ["Se", "8f", 0, 0.3567, 0.0588], ["S", "4c", 0, 0.0755, 0.25]], "relaxed_in": "r²SCAN+rVV10", "starting_structure": "a calculated one from the Open Quantum Materials Database"}, "values": {"host_band_gap_eV": 2.61, "stable_charges": [2, 1, 0], "further_charges_may_be_stable": true, "transition_levels": [{"charges": "+2/+1", "above_valence_band_eV": 1.45, "below_conduction_band_eV": 1.16}, {"charges": "+1/0", "above_valence_band_eV": 1.88, "below_conduction_band_eV": 0.73}]}, "ground_state": {"method": "r²SCAN+rVV10", "program": "our DFT code", "energy_above_hull_meV_per_atom": 0, "magnetic_order": "none"}, "notes_on_the_results": {"notes": ["VASP then ran DD-RSH-CAM on three of the defect's structures and on the perfect cell, with the atoms held. Those are the states that were stable in r²SCAN or might become so, and the hybrid hasn't tested any other charge. The valence-band top is the perfect cell's highest level, moved by r²SCAN's step from its k-point to the true top, and the gap of 2.6 eV is DD-RSH-CAM's by our DFT code. DD-RSH-CAM's share of exact exchange falls from 100% at short range to 16% at long range, which is the inverse of the crystal's electronic permittivity, and is half way between at 0.4 Å.", "As the Fermi level rises through the gap, the defect's charge goes from +2 to +1, then 0. (+2/+1) lies 1.45 eV above the valence-band top and 1.16 eV below the conduction-band bottom. (+1/0) lies 1.88 eV above the valence-band top and 0.73 eV below the conduction-band bottom. No negative state was found to be stable in the gap.", "Counting from the valence-band top, the study from r²SCAN+rVV10's energies, in HSE06's gap of 2.3 eV, has (+2/+1) at 1.05 eV; (+1/0) at 1.45 eV. That puts (+2/+1) 1.26 eV and (+1/0) 0.86 eV below HSE06's conduction-band bottom.", "At a charge of +2, its nearest Ag (at first 2.63 Å away) moves about 0.3 Å outwards, and its 2 nearest La (at first 3.03 Å away) move about 0.25 Å outwards. At a charge of +1, with one unpaired electron and 50% of the atoms' spin on one Ag and one La, its nearest Ag (at first 2.63 Å away) moves about 0.3 Å inwards, and its 2 nearest La (at first 3.03 Å away) move about 0.1 Å outwards. At a charge of 0, its nearest Ag (at first 2.63 Å away) moves about 0.85 Å inwards, and its 2 nearest La (at first 3.03 Å away) move about 0.05 Å outwards.", "Much of the conduction-band bottom lies on La, whose 4f levels r²SCAN+rVV10 misplaces, so the defect's levels are less sure than usual. No run was made at a negative charge, since the search stops where PBEsol shows no level of the defect's own for more electrons, so such a state isn't ruled out."]}, "run_times": {"this_property": ["Our DFT code, r²SCAN DFPT permittivity and Born charges with their ground state (12 atoms, 48 k-points, further k-points of its own for the field's response): 38 s on 16 vCPUs (AMD EPYC).", "Our DFT code, RPA@r²SCAN dielectric matrix at one q-point with its ground state (12 atoms, 3 k-points, 1,372 empty bands, 150 eV screening cutoff): 59 s on 16 vCPUs (Intel Xeon).", "Our DFT code, DD-RSH-CAM single point (12 atoms, 48 k-points): 2.3 min on 16 vCPUs (AMD EPYC).", "Our DFT code, DD-RSH-CAM's screened stand-in single point with band energies (12 atoms, 48 k-points, bands at 2 k-points): 2.0 min on 16 vCPUs (AMD EPYC).", "Our DFT code, r²SCAN single point, 2 runs (12 atoms): 12 s (48 k-points) and 18 s (144 k-points) on 4 vCPUs (AMD EPYC).", "Our DFT code, r²SCAN single point with band energies (12 atoms, 48 k-points, bands at 52 k-points): 10 s on 16 vCPUs (AMD EPYC).", "Our DFT code, r²SCAN single point with band energies, 2 runs (12 atoms, 48 k-points): 13 s (bands at 16 k-points) and 14 s (bands at 8 k-points) on 4 vCPUs (AMD EPYC).", "Our DFT code, HSE06 single point with band energies (12 atoms, 48 k-points, bands at 2 k-points): 4.6 min on 16 vCPUs (Intel Xeon).", "Our DFT code, r²SCAN single point with band energies (12 atoms, 81 k-points, bands at 4 k-points): 21 s on 4 vCPUs (Intel Xeon).", "Our DFT code, r²SCAN DFPT Γ-point phonons, permittivity and Born charges with their ground state (12 atoms, 48 k-points, further k-points of its own for the field's response): 55 s on 16 vCPUs (AMD EPYC).", "pydefect, finite-size charge corrections, 8 runs: 2 to 3 s each on 4 vCPUs, summing to 17 s.", "Its runs, timed or not, include those on the perfect crystal, and the semilocal search for the defect's structures."]}}